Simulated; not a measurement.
{"material": "amorphous Si₅₀Ta₃₉Sc₁₁ oxide", "family": "silicate, aluminate and oxynitride glasses", "design": {"Al": 0, "Mg": 0, "Sr": 0, "La": 0, "Y": 0, "Sc": 11, "Ta": 39, "Ti": 0, "nitrogen": 0}, "nominal_atomic_percent": {"Si": 15.92, "Ta": 12.42, "Sc": 3.5, "O": 68.15}, "method": "A learned potential (a NEP fitted to r²SCAN) cooled 16 melts of about 402 atoms from 3683 K at 7 K/ps in LAMMPS. Anions were kept from pairing in the melts, and any percentage of N in the name is of the anions. The densities and neighbours are the potential's, at 300 K, over the 16 that stayed amorphous. The mean coordination counts the anions around a cation, which lie within 2.75 Å of Sc, 2.1 Å of Si and 2.6 Å of Ta. The neighbours are counted in the same way. The rest are means over small cells, which the potential quenched faster. r²SCAN in the DFT code relaxed the atoms without spin, in a cell whose volume the potential had set, and HSE06 was run on the result. A gap lies between a cell's highest filled and lowest empty levels at Γ, so tail and defect states count. The formation energy is from the elements' crystals and O₂ and N₂ molecules, with no correction. The quench is many orders of magnitude faster than any real melt's, and the glass has no hydrogen or pores, so a deposited film may be denser or lighter. This composition may crystallise or unmix when it is really melted.", "check_against_measurements": {"summary": "This method's density was compared with 56 measurements on bulk silicate, aluminate and oxynitride glasses, of which 23 were new after the potential's last refit. It was 4% low on average and 11% low at worst, in the only glass with Ta, and a change between two glasses was off by 3.7% (root mean square). Only one glass had Ti, and every one with nitrogen also had Mg, Sr, Sc, Y or La. The number density is the same quantity over the known mean mass, so it has the same errors. No deposited film was compared, and nor was any gap, formation energy or coordination number.", "properties": {"density": {"bar": "met", "least_change_taken_as_resolved": "8%"}, "number density": {"bar": "met", "least_change_taken_as_resolved": "8%"}}}, "density_g_per_cm3": {"mean": 4.332, "standard_error": 0.02}, "atoms_per_nm3": {"mean": 66.169, "standard_error": 0.292}, "mean_coordination": {"mean": 4.68, "standard_error": 0.015}, "formation_energy_ev_per_atom": {"mean": -3.005, "standard_error": 0.01}, "r2scan_gap_ev": {"mean": 4.048, "standard_error": 0.055}, "hse06_gap_ev": {"mean": 5.175, "standard_error": 0.059}, "each_glass_density_g_per_cm3": [4.403, 4.275, 4.257, 4.195, 4.4, 4.376, 4.255, 4.35, 4.416, 4.436, 4.216, 4.338, 4.373, 4.283, 4.303, 4.443], "neighbours": {"Sc": {"O": {"number": 5.507, "distance_angstrom": 2.142}}, "Si": {"O": {"number": 4.003, "distance_angstrom": 1.627}}, "Ta": {"O": {"number": 5.314, "distance_angstrom": 1.967}}}, "small_cells": {"asked": 6, "relaxed": 6, "with_hse06": 6, "whose_relaxation_ended_early": 0, "with_crystalline_order": 0}, "run_times": ["a learned potential's quench at 7 K/ps in LAMMPS, 4 melts to a run, 4 runs (402 atoms): 3,813 to 3,920 s each on 4 vCPUs (AMD EPYC).", "a learned potential's quench of 6 small cells in LAMMPS (79 atoms): 157 s on 4 vCPUs (AMD EPYC).", "r²SCAN relaxation, 6 runs (78 to 81 atoms): 33 to 177 s each on 16 vCPUs (AMD EPYC, Intel Xeon).", "r²SCAN single point, 6 runs (78 to 81 atoms): 5 to 18 s each on 16 vCPUs (AMD EPYC, Intel Xeon).", "HSE06 single point, 6 runs (78 to 81 atoms): 12 to 33 s each on 16 vCPUs (AMD EPYC, Intel Xeon)."]}